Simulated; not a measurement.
{"formula": "AgCu2NiCl6", "space_group": "R-3", "property": "band gap", "method": {"name": "HSE06, without phonons or spin–orbit coupling", "program": "dft", "known_error": "In our tests HSE06 and r²SCAN disagreed on which magnets are half-metals, as on Co₂MnSi and Co₂FeSi, and we have no test of one spin's gap against measurement."}, "notes": ["HSE06 exaggerates a metal's splitting of the spins, and can make a half-metal of one that really has no such gap, or no moments.", "The calculation keeps the crystal's symmetry, so it could miss a gap that needs orbitals or charges to order, or atoms to pair.", "The remaining notes are on the crystal's structure and ground state.", "r²SCAN binds monovalent Cu in halides too weakly against divalent Cu and the metal, by 0.3 to 0.5 eV for each Cu atom in our tests against measurement. So it makes the real CuCl, CuBr and CuI unstable, and halides with less Cu too stable.", "r²SCAN+U can choose the wrong magnetic order, or give one to a crystal that really has none."], "caution": "The crystal's structure or ground state is in some doubt; see the notes after the results.", "values": {"band_gap_eV": 0.0, "gap_of_one_spin_eV": 3.5, "sizes_of_the_largest_moments_within_atomic_spheres_μB": {"Ni": 1.69, "Cu": 0.34}}, "structure": {"cell": {"a": 6.37, "c": 18.056}, "sites": [["Ag", "3a", 0, 0, 0], ["Cu", "6c", 0, 0, 0.2354], ["Ni", "3b", 0, 0, 0.5], ["Cl", "18f", -0.0009, 0.3086, 0.578]], "relaxed_in": "r²SCAN+U (U = 2.4 eV on Ni)", "starting_structure": "a calculated one from the Alexandria database"}, "ground_state": {"method": "r²SCAN+U", "program": "dft", "energy_above_hull_meV_per_atom": 64, "band_gap_eV": 0.0, "magnetic_order": "ferrimagnetic"}, "notes_on_the_results": {"notes": ["It is a half-metal in HSE06: the minority spin has a gap of 3.50 eV, with the Fermi level about 1.1 eV above the gap's lower edge.", "In r²SCAN+U it is a half-metal too.", "The remaining notes are on the crystal's structure and ground state.", "A distortion to a lower symmetry strains the crystal by up to 2.3% and shifts atoms by up to 0.09 Å, which is averaged out in the structure that is given.", "The crystal comes out as a metal with its U, which suits insulators: a U favours moments, and an order of charges or orbitals that would open a gap can be missed."]}, "run_times": {"this_property": ["HSE06 single point with band energies, 2 runs (10 atoms, 100 k-points, bands at 13 k-points, spin-polarised): 1.8 to 3.7 min each on 16 vCPUs (Intel Xeon).", "PBEsol+U single point, 2 runs (10 atoms, 12 k-points, spin-polarised): 10 s each on 4 vCPUs (Intel Xeon).", "PBEsol+U search for the lowest filling of the orbitals (10 atoms, 12 k-points, spin-polarised, light settings): 12 s on 4 vCPUs (Intel Xeon).", "Together these used 90 vCPU-minutes."]}}